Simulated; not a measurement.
{"formula": "SnSe", "space_group": "Pnma", "property": "point defect", "of": {"defect": "Br on Se's site"}, "method": {"name": "r²SCAN+rVV10 supercell at one k-point, searched from several starting structures in PBEsol, corrected for its size, and set against HSE06's band edges", "program": "VASP 6.6.1, with our DFT code for the band edges and the permittivity, and pydefect 0.10.1 for the correction"}, "notes": ["Charges from +1 to −1 were calculated, in a supercell of 48 atoms whose images lie 10.0 Å apart. There, at one mean-value k-point, away from Γ, VASP relaxed ten defect structures with PBEsol, and then, with r²SCAN+rVV10, the best at each charge that the defect held. A relaxation stops, often at its first step in the second functional, once it is predicted to gain under 4 meV more in the first or 8 meV in the second, and that gain is counted. One that runs out of steps may have up to 50 meV left. The size correction (after Kumagai and Oba) uses a static permittivity of 26 to 37 by axis.", "Only the nearest neighbours are listed, so longer bonds may be left out."], "caution": "Some of these results are doubtful; see the notes after them.", "values": {"host_band_gap_eV": 1.04, "stable_charges": [1, 0], "transition_levels": [{"charges": "+1/0", "above_valence_band_eV": 1.04, "below_conduction_band_eV": 0.0, "kind": "shallow donor"}], "formation_energy_with_fermi_level_at_valence_band_top_eV": {"+1": -0.26, "0": 0.78}, "formation_energy_with_fermi_level_in_mid_gap_eV": 0.26, "growth_for_these_energies": {"favours_the_defect": "most", "chemical_potentials_from_elements_at_0_K_eV": {"Br": -1.25, "Se": -0.96}, "in_equilibrium_with": ["elemental Sn", "solid SnBr₂ from the Materials Project"]}}, "structure": {"cell": {"a": 11.528, "b": 4.121, "c": 4.577}, "sites": [["Sn", "4c", 0.1179, 0.25, 0.1162], ["Se", "4c", 0.3536, 0.25, 0.0145]], "relaxed_in": "r²SCAN+rVV10", "starting_structure": "a calculated one from the Open Quantum Materials Database"}, "ground_state": {"method": "r²SCAN+rVV10", "program": "our DFT code", "energy_above_hull_meV_per_atom": 0, "magnetic_order": "none"}, "notes_on_the_results": {"notes": ["Aligned by the mean electrostatic potential, HSE06's valence-band top lies 0.12 eV below r²SCAN+rVV10's, and its conduction-band bottom 0.06 eV above r²SCAN+rVV10's, whose gap is 0.87 eV with the supercell's settings. These values leave out spin–orbit coupling, which narrows the ground state's gap by 0.03 eV. Unless it is said below, a deep level stays put while those edges move, so its depth changes by that edge's shift.", "The level (+1/0) is shallow: no deeper state of its electron was found by a search that began in PBEsol, and a hydrogen-like model with a calculated band mass of 0.24 free-electron masses binds it by under 0.01 eV.", "At a charge of +1, it has 4 Sn at 2.93 to 3.55 Å, where Se had 4 Sn at 2.76 to 3.46 Å.", "At a charge of −1 the extra electrons spread widely from each of the search's usual starting structures that settled in PBEsol, whose conduction band lies too low. So four distorted starting structures were relaxed again at a k-point where that band lies 0.41 eV higher. The lowest structure that kept those electrons localised wasn't the best at that charge back at the usual k-point. A DX centre isn't ruled out.", "These further numbers aren't settled. A state at a charge of 0 isn't counted, since some of the charge is in a band. If it is counted, then by r²SCAN+rVV10's own states, at +1, 0 and −1, (+1/0) lies 0.07 eV inside the conduction band. A carrier in a wide orbital is counted from its band edge there, and moves with it from r²SCAN to HSE06. The energy of so spread an electron depends on the cell. At its one k-point, the perfect crystal's lowest empty level lies 0.23 eV above the conduction-band bottom.", "Br₂ is taken as no richer than at 1000 K and 1 bar, and all else is at 0 K. With the Fermi level less than 0.26 eV above the valence-band top its energy is below zero, so it would form until it had pushed the Fermi level back.", "The remaining notes are on the crystal's structure and ground state.", "The crystal's relaxation began in space group Pmc2_1 with 8 atoms in the primitive cell, and ended within 0.03 Å of the higher symmetry of space group Pnma.", "At its size, the gap in r²SCAN+rVV10 is typically 20 to 40% too narrow, by our tests, and can be under half the real one."], "on_the_method": {"known_error": "Twenty donors' levels were 0.15 eV from measured ones on average, but the seven deeper than 0.1 eV were 0.4 off and the worst 1.4; formation energies were 0.5 eV off for Schottky and Frenkel pairs, nearly all in halides, and a like calculation of neutral oxygen vacancies was 0.8 eV off."}}, "run_times": {"this_property": ["Our DFT code, r²SCAN single point, 2 runs (8 atoms): 8 s (48 k-points) and 13 s (192 k-points) on 4 vCPUs (AMD EPYC).", "Our DFT code, r²SCAN single point with band energies, 3 runs (8 atoms, 48 k-points): from 11 s (bands at 27 k-points) to 17 s (bands at 50 k-points) on 4 vCPUs (AMD EPYC), summing to 45 s.", "Our DFT code, HSE06 single point with band energies (8 atoms, 72 k-points, bands at 5 k-points): 94 s on 16 vCPUs (AMD EPYC).", "Our DFT code, r²SCAN single point with band energies (8 atoms, 96 k-points, bands at 4 k-points): 16 s on 4 vCPUs (Intel Xeon).", "Our DFT code, r²SCAN DFPT Γ-point phonons, permittivity and Born charges with their ground state (8 atoms, 100 k-points, 440-point k-mesh for the density and further k-points of its own for the field's response): 2.2 min on 16 vCPUs (AMD EPYC).", "pydefect, finite-size charge corrections, 11 runs: 3 to 4 s each on 4 vCPUs (AMD EPYC), summing to 34 s.", "Its runs, timed or not, include those on the perfect crystal, and any on an element, but not those behind its hull of competing phases."]}}